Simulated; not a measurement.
{"formula": "BaMgMnF7", "space_group": "P2_1/c", "property": "magnetic ground state among collinear orders", "method": {"name": "r²SCAN+U (U = 1.7 eV on Mn)", "program": "dft", "known_error": "On oxides and halides with a U in our tests, it told rightly whether a magnet has a net moment or is an antiferromagnet in 158 of 184, missed measured ordered moments by 0.3 μB on average, and gave an order to 10 of 11 that really have none. Its competing phases and elements may have used any of our builds. Put on one zero, their energies agreed within 0.13 meV per atom in nine of ten, but about one magnetic run in fifty ended in another state."}, "notes": ["The moments are spins alone, and a site's is that within a sphere whose radius is about 0.4 of its atom's shortest bond.", "A label such as F1 counts that element's sites, in the structure's order.", "In our tests on five chlorides and bromides, the gap in r²SCAN with a U was up to 1.5 eV too narrow. We have tested no fluoride, whose gap may be several eV too narrow."], "caution": "Some of these results are doubtful; see the notes after them.", "structure": {"cell": {"a": 5.669, "b": 9.817, "c": 9.404, "beta": 93.68}, "sites": [["Ba", "4e", 0.2283, 0.1846, 0.4988], ["Mg", "4e", 0.1938, 0.6014, 0.3106], ["Mn", "4e", 0.3082, 0.611, 0.6888], ["F", "4e", 0.0239, 0.7225, 0.7576], ["F", "4e", 0.1192, 0.5404, 0.1224], ["F", "4e", 0.1265, 0.0459, 0.1326], ["F", "4e", 0.2426, 0.6861, 0.509], ["F", "4e", 0.3698, 0.0583, 0.8753], ["F", "4e", 0.3842, 0.5431, 0.8642], ["F", "4e", 0.469, 0.7182, 0.2537]], "relaxed_in": "r²SCAN+U (U = 1.7 eV on Mn)", "starting_structure": "a calculated one from the Materials Project"}, "values": {"magnetic_order": "ferromagnetic", "kind_of_order_is_decided_in_this_method": false, "net_moment_μB_per_formula_unit": 4.0, "magnetisation_T": 0.36, "site_moments_μB": {"Mn": 3.24, "F1": 0.04, "F5": 0.05}, "list_of_orders": [{"order": "parallel spins", "energy_meV_per_magnetic_atom": 0}, {"order": "spins opposed in all of the Mn–Mn pairs at 4.80 Å, all at 5.29 Å and all at 5.44 Å", "energy_meV_per_magnetic_atom": 0.1}, {"order": "spins opposed in all of the Mn–Mn pairs at 4.80 Å, none at 5.29 Å and none at 5.44 Å", "energy_meV_per_magnetic_atom": 0.1}, {"order": "spins opposed in none of the Mn–Mn pairs at 4.80 Å, none at 5.29 Å and half at 5.44 Å", "energy_meV_per_magnetic_atom": 0.1}]}, "ground_state": {"method": "r²SCAN+U", "program": "dft", "energy_above_hull_meV_per_atom": 15}, "notes_on_the_results": {"notes": ["By their coarse meshes of k-points, the list's energies can be several meV off.", "The lowest orders that were compared lie within 1 meV per magnetic atom of each other, so in this method the crystal would order only below about 10 K, if at all, unless other pairs of spins couple more strongly.", "The magnetic order is undecided, since the lowest states are too close to rank with confidence. One of them has opposed spins and no net moment, and the values are for another.", "This is the lowest state found from 13 collinear starts. The list's distances and energies, per Mn, are from rougher runs with fewer k-points, on the structure relaxed from parallel spins. With the full k-points, and relaxed only where that promised a gain, the best other state lies 0.1 meV per Mn higher. The gap depends on the order: in r²SCAN+U and on the same k-points, another state, with opposed spins and no net moment, has a gap that is 0.08 eV wider. In the rougher runs, an opposed order at +0.2 meV per Mn has a gap in r²SCAN+U that is 0.19 eV wider than parallel spins'. The list leaves out further states, from +0.1 up.", "The electrons with a U may settle in several states, and this is the lowest that a search found in this cell."]}}